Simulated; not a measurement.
{"material": "amorphous Hf₅₉Si₂₃Y₁₈ oxynitride with 24% N", "nominal_atomic_percent": {"Hf": 21.81, "N": 15.13, "O": 47.91, "Si": 8.5, "Y": 6.65}, "how_its_cells_were_made": "The learned potential PET-MAD-S 1.6 cooled 6 melts of about 100 atoms (starting temperature 4300 to 4500 K) at 96 to 99 K/ps, with its pressure corrected to DFT's, to 45% of their starting temperature, and then to 300 K in a few ps. VASP, in r²SCAN+rVV10 without spin, then relaxed each glass's atoms and volume at 0 K. Springs kept the hot anions from pairing. So fast a quench leaves more disorder than a real glass has, and the composition may really crystallise or unmix.", "cell": "Number 6 of 6. One cell's values scatter about the glass's.", "atoms_in_the_cell": {"Hf": 21, "N": 15, "O": 48, "Si": 9, "Y": 7}, "structure": {"method": "A learned potential's quench, last relaxed in r²SCAN+rVV10 by our DFT code.", "cubic_cell_side_angstrom": 10.83, "positions_angstrom": {"Hf": [[9.62, 0.26, 3.58], [6.17, 9.38, 9.8], [0.16, 1.64, 0.97], [8.64, 10.08, 0.7], [5.17, 6.24, 9.03], [8.73, 7.0, 10.32], [4.64, 8.83, 6.34], [8.26, 7.11, 7.17], [5.99, 7.14, 1.53], [2.85, 6.79, 0.27], [6.48, 5.59, 5.13], [6.05, 1.19, 4.2], [3.51, 8.15, 3.18], [8.68, 1.2, 8.94], [5.69, 2.83, 7.83], [3.73, 3.43, 5.38], [0.04, 9.25, 9.4], [1.56, 8.89, 5.57], [7.07, 8.76, 4.06], [7.06, 10.81, 6.68], [2.97, 10.23, 0.46]], "N": [[2.38, 8.49, 1.4], [6.74, 2.0, 5.91], [3.43, 7.48, 5.19], [8.15, 5.35, 6.21], [9.1, 1.29, 1.82], [4.92, 7.66, 10.48], [5.66, 10.12, 5.18], [7.7, 2.74, 0.01], [9.06, 0.52, 7.04], [7.31, 6.52, 3.37], [9.92, 7.29, 8.44], [10.04, 8.47, 0.24], [5.52, 8.62, 2.82], [10.65, 9.82, 4.85], [4.16, 6.26, 2.09]], "O": [[5.21, 4.41, 3.94], [7.8, 3.1, 8.27], [1.43, 7.03, 6.93], [8.49, 3.98, 2.49], [7.16, 7.14, 8.85], [8.5, 8.95, 6.24], [4.08, 2.06, 6.86], [9.99, 1.88, 4.75], [2.18, 1.36, 0.76], [6.64, 0.91, 8.45], [8.36, 9.88, 9.33], [6.21, 4.53, 9.35], [10.81, 4.26, 4.82], [0.43, 10.72, 2.2], [3.58, 5.35, 9.77], [9.86, 6.27, 2.24], [6.8, 10.78, 0.36], [4.47, 2.38, 9.49], [4.43, 10.51, 9.94], [0.24, 9.51, 7.31], [8.91, 5.05, 9.72], [0.71, 4.98, 8.53], [0.71, 2.65, 2.77], [4.16, 0.23, 1.85], [4.24, 1.89, 4.11], [6.66, 2.08, 2.44], [1.73, 10.27, 9.66], [4.33, 3.54, 1.45], [6.38, 7.47, 5.79], [1.9, 2.63, 8.72], [7.82, 10.79, 4.38], [1.78, 5.31, 1.01], [10.12, 0.43, 10.29], [1.83, 2.23, 5.09], [7.38, 8.34, 0.39], [5.31, 4.44, 6.58], [7.58, 5.85, 0.91], [0.32, 3.24, 10.56], [2.82, 4.28, 3.54], [2.59, 9.8, 4.06], [1.26, 7.37, 3.85], [2.68, 4.89, 6.24], [1.46, 7.42, 9.52], [10.15, 2.65, 8.14], [4.04, 6.94, 7.54], [8.75, 9.3, 2.64], [2.96, 9.81, 6.83], [5.93, 9.34, 7.79]], "Si": [[4.16, 4.63, 2.66], [2.93, 6.43, 6.42], [0.49, 3.4, 8.92], [8.02, 2.6, 1.68], [9.84, 10.0, 6.35], [8.37, 5.63, 2.36], [0.47, 2.79, 4.42], [0.64, 6.58, 8.36], [7.72, 3.98, 9.71]], "Y": [[3.06, 0.8, 8.31], [0.91, 5.33, 3.09], [8.9, 3.17, 6.28], [5.42, 1.61, 0.54], [2.77, 3.54, 10.67], [0.13, 8.47, 2.35], [2.55, 0.99, 3.19]]}}, "density": {"method": "The volume that VASP's r²SCAN+rVV10 gave after the learned potential's quench.", "known_error": "It was 4% from the measured density (root mean square) in 45 oxide glasses and dense films.", "g_per_cm3": 7.32}, "thermal_conductivity": {"method": "Calculated by the harmonic theory of Allen and Feldman, in r²SCAN+rVV10 without spin, by our plane-wave PAW DFT code. That relaxed the cell's atoms again at its volume, to 0.003 eV/Å, and found its force constants by perturbation theory, at 500 eV and Γ. They were interpolated to 4×4×4 wavevectors, with the long-ranged forces of the Born charges. A mode's diffusivity sums its couplings to the others by the heat flux, and we gave that sum's delta function a Gaussian's standard deviation of 1.2 meV, which is four spacings of the lower half of the modes. The modes have Bose–Einstein statistics, and the structure is frozen at every temperature. Anharmonicity, the long free paths of sound waves, any electrons' heat and a film's interfaces are left out.", "known_error": "It usually reads low, and it failed its check on films. For about 55 bulk oxide glasses at room temperature, it gave a median 0.8 of the measured value, and 0.65 to 1.1 for eight in ten. About a quarter of those were measured as diffusivities, which we multiplied by our own heat capacities. For 19 oxide and nitride films the median was 0.8 too, but that range was 0.5 to 1.6, and it predicted the changes between one laboratory's films no better than assuming none. In–Zn and In–Ga–Zn oxides read 0.45 to 0.75, and no oxide of Hf or Zr could be checked. Other temperatures are nearly unchecked, and the cold values can be much lower still, as Si₃N₄'s was at 100 K.", "at_300_k_w_per_m_k": 0.727, "along_x_y_and_z_at_300_k_w_per_m_k": [0.719, 0.746, 0.715], "by_temperature_w_per_m_k": {"100 K": 0.356, "150 K": 0.492, "200 K": 0.595, "250 K": 0.671, "300 K": 0.727, "400 K": 0.798, "500 K": 0.84, "600 K": 0.865}}, "dielectric_response": {"method": "Perturbation theory in r²SCAN+rVV10 by our DFT code, on a shifted 2×2×2 mesh, with the ions' part from the harmonic modes at Γ. One soft mode can dominate that part in a cell.", "known_error": "These weren't themselves checked against measurements. In 356 oxide cells both constants were a median 2% above those of a method in VASP, whose static constant erred by about 25% against measured oxides. That one was 1.6 to 1.8 times too high for five of nine films with much La or Zr, and only 0.4 to 0.6 of the four highest measured constants, those of Nb₂O₅, SrTa₂O₆, LaLuO₃ and a bismuth borate.", "electronic_dielectric_constant": 4.36, "static_dielectric_constant": 16.7, "mean_born_charges_e": {"Hf": 4.6, "N": -2.86, "O": -2.37, "Si": 3.55, "Y": 3.98}}, "run_times": ["r²SCAN+rVV10 relaxation, perturbation theory with a field and Allen–Feldman sums in our DFT code (100 atoms): 796 s on 16 vCPUs (AMD EPYC)."]}